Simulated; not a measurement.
{"formula": "PuOF2", "space_group": "C2/c", "property": "relaxed structure and formation energy", "method": {"name": "r²SCAN+U (U = 1 eV on Pu)", "program": "dft", "known_error": "On 18 oxides and halides of Np and Pu in our tests, each left out of the fit of its elements' energies, it missed measured formation enthalpies by 0.04 eV per atom on average, but, partly against estimated enthalpies, it put some halides 0.05 to 0.27 too low."}, "notes": ["A learned potential took the relaxation's first steps, and DFT finished it. No distortion of lower symmetry was looked for, except any that an order of spins or orbitals brings, so the crystal may be unstable against one.", "The values with spin–orbit coupling rest on a further run, with no atom moved and the spins started along c. All the others leave it out.", "The hull is built from a list of measured and predicted phases of these elements, in the same method. Most of those were relaxed by a learned potential and then loosely by DFT, which in a few left the potential's cell as it was.", "The energies of the metals with a U, and of O₂, F₂ and Cl₂, each have a shift that is fitted to measured formation enthalpies.", "The density takes Pu's mass number as 244.", "The formation energy is relative to Pu's fitted energy, O₂'s fitted energy and F₂'s fitted energy.", "Our list of phases has no other structure of this formula, so none was compared.", "The moments on plutonium are the spins alone, without the orbital moment, which opposes the spin and is usually as large or larger. The real moments on plutonium, and their order, may be quite different, or they may vanish.", "Plutonium has no stable isotope, so this crystal is radioactive.", "The formation energy isn't corrected for spin–orbit coupling.", "In our tests on NpO₂ and PuO₂, the gap in r²SCAN+U was 0.9 to 1.4 eV too narrow (against the measured gaps in McCleskey et al., J. Appl. Phys. 113, 013515, 2013).", "r²SCAN+U can choose the wrong magnetic order, or give one to a crystal that really has none."], "caution": "Some of these results are doubtful; see the notes after them.", "values": {"formation_energy_eV_per_atom": -3.693, "energy_above_hull_meV_per_atom": 93, "band_gap_eV": 1.53, "gap_is_direct": true, "least_direct_gap_eV": 1.53, "density_g_per_cm3": 7.62, "volume_Å3_per_atom": 16.23, "magnetic_order": "ferromagnetic", "kind_of_order_is_decided_in_this_method": false, "net_moment_μB_per_formula_unit": 4.0, "band_gap_with_spin_orbit_eV": 1.56, "dimensions_of_bonding": 3, "is_polar": false, "nearest_neighbours_Å": {"Pu–O": 2.22, "Pu–F": 2.24}, "neighbours": {"Pu": "3 O (2 at 2.22 and 1 at 2.24 Å) and 4 F (2 at 2.24 and 2 at 2.32 Å)", "O": "3 Pu (2 at 2.22 and 1 at 2.24 Å)", "F": "2 Pu at 2.24 and 2.32 Å (114° apart)"}, "shortest_distances_of_other_pairs_Å": {"Pu–Pu": 3.57}, "lowest_mixture_of_other_formulas": [{"formula": "PuF4", "space_group": "C2/c", "share_of_atoms": 0.625, "formation_energy_eV_per_atom": -3.89, "structure_is_from": "the Materials Project"}, {"formula": "PuO2", "space_group": "Fm-3m", "share_of_atoms": 0.375, "formation_energy_eV_per_atom": -3.613, "structure_is_from": "the Materials Project"}], "energy_above_that_mixture_meV_per_atom": 93}, "structure": {"cell": {"a": 7.131, "b": 9.203, "c": 4.262, "beta": 111.79}, "sites": [["Pu", "4e", 0, 0.1559, 0.25], ["O", "4e", 0, 0.9127, 0.25], ["F", "8f", 0.1623, 0.3568, 0.5635]], "relaxed_in": "r²SCAN+U (U = 1 eV on Pu)", "before_relaxation": {"source": "a calculated one from the Alexandria database", "space_group": "C2/c", "cell": {"a": 7.188, "b": 9.388, "c": 4.219, "beta": 113.2}, "sites": [["Pu", "4e", 0, 0.1522, 0.25], ["O", "4e", 0, 0.9133, 0.25], ["F", "8f", 0.1641, 0.3533, 0.5781]]}}, "notes_on_the_results": {"notes": ["Through its 3 O and 4 F, Pu shares edges with 4 Pu, and corners with 2 Pu.", "The magnetic order is undecided, since the lowest states are too close to rank with confidence.", "The gap depends on the order: in r²SCAN+U and on the same k-points, another state, with opposed spins and no net moment, has a gap that is 0.12 eV wider.", "Occupations of the f shells' natural orbitals, out of 1 for each spin, with U = 1 eV on Pu: Pu, majority 0.99 × 2, 0.98 × 2, 0.16, 0.12, 0.09 and minority 0.10, 0.09, 0.08, 0.04 × 2, 0.03 × 2. These 5f orbitals are found without spin–orbit coupling, which would mix them, so the real states are combinations of them.", "The electrons with a U may settle in several states, and this is the lowest that a search found in this cell.", "The band gap is direct, at Γ. Both edges of the gap belong to the majority spin."]}, "run_times": {"relaxation_and_ground_state": ["The learned potential PET-OMat, first guess at the structure, which DFT may not use (8 atoms): 12 s on 4 vCPUs (AMD EPYC).", "r²SCAN+U single point, 16 runs (spin-polarised): from 33 s (8 atoms, 45 k-points, light settings) to 90 s (16 atoms, 3×3×3 k-mesh, light settings) on 4 vCPUs (Intel Xeon), summing to 14 min.", "r²SCAN+U single point, 8 runs (spin-polarised): from 31 s (16 atoms, 40 k-points, light settings) to 2.5 min (32 atoms, 84 k-points) on 16 vCPUs, summing to 9.4 min.", "r²SCAN+U search for the lowest filling of the orbitals, 2 runs (8 atoms, 24 k-points, spin-polarised, light settings): 20 to 28 s each on 4 vCPUs (Intel Xeon).", "r²SCAN+U relaxation (8 atoms, 80 k-points, spin-polarised, 9 steps): 53 s on 16 vCPUs (Intel Xeon).", "r²SCAN+U single point with band energies, 2 runs (8 atoms, 336 k-points, spin-polarised): 47 s (bands at 5 k-points) and 57 s (bands at 154 k-points) on 16 vCPUs (Intel Xeon).", "r²SCAN+U single point with band energies (8 atoms, 45 k-points, bands at 12 k-points, spin-polarised): 38 s on 4 vCPUs (Intel Xeon).", "r²SCAN+U+SOC single point with band energies (8 atoms, 45 k-points, bands at 12 k-points): 3.6 min on 4 vCPUs (Intel Xeon).", "Together these used 4.5 vCPU-hours."]}}